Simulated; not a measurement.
{"formula": "Zn2PN3", "space_group": "Cmc2_1", "property": "phonon-limited carrier mobility", "of": {"carriers": "electrons"}, "method": {"name": "Iterated Boltzmann equation with all phonons and electron–phonon matrix elements in PBEsol at the structure given, dipoles and quadrupoles included, on bands that our own script fitted to HSE06's, without spin–orbit coupling", "program": "ABINIT 10.8.3, and our DFT code for HSE06's bands", "known_error": "It leaves out defects, dopants and two-phonon scattering, and in our tests on ten mobilities it gave 0.7 to 3.2 times the measured value, and typically 1.7 times."}, "notes": ["The conductivity mass is the harmonic mean over three axes.", "Values without an axis are means over directions.", "The remaining notes are on the crystal's structure and ground state.", "The gap in r²SCAN is typically 20 to 30% too narrow, by our tests."], "caution": "Some of these results are doubtful; see the notes after them.", "values": {"drift_mobility_300K_cm2_per_V_s": 330, "drift_mobility_by_axis_300K_cm2_per_V_s": {"a": 300, "b": 360, "c": 330}, "weighted_mobility_300K_cm2_per_V_s": 65, "diffusion_coefficient_300K_cm2_per_s": 8.5, "momentum_relaxation_time_300K_fs": 65, "acoustic_branches_share_of_resistance_to_nearest_5_percent": null, "conductivity_mass_300K_in_electron_masses": 0.35, "conductivity_mass_by_axis_300K_in_electron_masses": {"a": 0.39, "b": 0.34, "c": 0.32}, "density_of_states_mass_of_all_valleys_300K_in_electron_masses": 0.34, "effective_density_of_states_300K_1e19_per_cm3": 0.5, "modelled_seebeck_coefficient_at_1e18_per_cm3_300K_microvolt_per_K": -310, "modelled_highest_power_factor_300K_microwatt_per_cm_K2": 7.1, "electronic_permittivity": 4.8, "static_permittivity": 10.4, "highest_phonon_energy_meV": 137}, "structure": {"cell": {"a": 9.329, "b": 5.448, "c": 4.931}, "sites": [["Zn", "8b", 0.1649, 0.1593, 0], ["P", "4a", 0, 0.3401, 0.4871], ["N", "4a", 0, 0.3811, 0.8335], ["N", "8b", 0.1445, 0.1958, 0.4043]], "relaxed_in": "r²SCAN", "starting_structure": "a calculated one from the Materials Project"}, "ground_state": {"method": "r²SCAN", "program": "our DFT code", "energy_above_hull_meV_per_atom": 0, "magnetic_order": "none"}, "notes_on_the_results": {"notes": ["Along at least one direction, the mobility isn't converged.", "The electrons lie in one valley at Γ.", "The acoustic phonons (the three lowest branches) cause about 5% of the resistance, as found by a run with them alone.", "The permittivities are PBEsol's, with its gap widened by 1.47 eV, as much as HSE06 widens it between PBEsol's edges. 1/ε∞ − 1/ε₀, together with the polar phonons' energy, sets how strongly those of long wavelength scatter. At shorter wavelengths the scattering keeps more of PBEsol's own screening.", "The Seebeck coefficient and the power factor are from a model with these carriers alone, in which the conductivity is a power of the energy, fitted to the Boltzmann equation's solution. The power factor is the highest within the doping that the model covers, at about 5 × 10¹⁸ per cm³. The model leaves out scattering by dopants, screening by their carriers, and phonon drag. In our tests on 19 samples of seven crystals, within the doping that it covers, it gave 0.3 to 1.4 times the measured Seebeck coefficients, and typically 0.8 times. It gave 1.2 to 6 times four measured power factors. Whether a crystal with so wide a gap can be doped that far isn't calculated. With a third as many wavevectors the power factor is 18% higher.", "With PBEsol's own bands (conductivity mass 0.35 mₑ) and electronic permittivity (5.4), the mobility would be about the same. With a third as many wavevectors for the carriers, the mobility is 16% higher, so a finer mesh would probably lower it further. That is for the mean. The coarser mesh gives 330 along a, 400 along b and 410 along c, so the mobility isn't converged in at least one direction. That coarser mesh, or one like it, gave the acoustic phonons' share and the values on PBEsol's own bands, which may be far off, so the share isn't among the values."]}, "run_times": {"this_property": ["ABINIT, PBEsol search for band valleys with its ground state (12 atoms): 14 min on 32 vCPUs (AMD EPYC).", "ABINIT, PBEsol DFPT electron–phonon coupling with its ground state and iterative Boltzmann mobilities (12 atoms, 36-point q-mesh, k-meshes up to 44×44×46 near the band edge): 6.2 h on 60 vCPUs (AMD EPYC)."]}}